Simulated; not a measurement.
{"guest": "P", "face": "Mo(321)", "about": "P in place of Mo, from the face inwards. That bears on whether it gathers at the face of a growing film of Mo, or is buried in it. The face was cut from the crystal with a = 3.15 Å. It has narrow (110) terraces, between close-packed steps.", "method": "Plane-wave PAW DFT in VASP 6.6.1, with its usual datasets at 450 eV. rev-vdW-DF2 made the structures, from the proposals of the learned potential PET-MAD. RPBE, BEEF-vdW and r²SCAN+rVV10 are single points on those, with all lengths scaled to each one's own lattice. The face is an ideal one, in a small cell with no other defect, and energies are electronic unless they say otherwise. The slab is Mo39, 9.9 Å thick with its lowest 12 atoms held, in a cell of 0.56 nm² by 23.6 Å. Its k-mesh is 3×3 for structures and 4×5 shifted for energies, which are extrapolated from a Gaussian smearing of 0.2 eV, and have a dipole correction. The slab's runs have no spin, and each state was tested for a magnet from one start in rev-vdW-DF2. Against rev-vdW-DF2's, lengths are +0.9% in RPBE, +0.6% in BEEF-vdW, +0.0% in r²SCAN+rVV10. The guest is counted from PH3 less 3/2 H2, in the gas, and the atom that it replaces from solid Mo.", "search": "One Mo atom was replaced in each of 4 of its planes. At each site, PET-MAD relaxed 32 starts up to 1.5 Å off the site, and DFT the lowest one or two that stayed within 2.4 Å of it and left the other atoms on theirs. Any structure in which whole planes of the film had slid was set aside, even if lower, since these values are for the unfaulted film. The guest may be lower between the atoms, on top of the face, or where a neighbour has filled the site, none of which is sought here, and nor is any barrier.", "known_errors": ["Our check against measurements, mostly quoted ones, had only lone atoms in pure metals, with no halogen and only two on a lattice site. It added the interstitials' zero-point energies. For the deepest H's energy against the enthalpy of solution in the bulk, in 14 cases (H), rev-vdW-DF2 was off by a mean 0.11 eV (24% of their mean size), and by 21% in the changes between them, which met our mark. The first figure is 42% in RPBE, 52% in BEEF-vdW and 23% in r²SCAN+rVV10. For the face's state against the deepest, beside the enthalpy of segregation, in 15 cases (C, S, Si and H), rev-vdW-DF2 was off by a mean 0.29 eV (23% of their mean size), and by 56% in the changes between them, which missed our mark. The first figure is 25% in RPBE, 25% in BEEF-vdW and 30% in r²SCAN+rVV10. Those on a lattice site were off by 0.70 eV (50%) and 0.75 eV (79%), against measurements that we had marked beforehand as weak.", "In random samples, the differences between a case's states and tops moved by a mean 0.01 eV (1% of their mean size) and at most 0.10 eV, in 174 cases, with two more k-points each way in rev-vdW-DF2. Lone atoms' formation energies then moved by a mean 0.01 eV (1% of their mean size) and at most 0.14 eV, in 171 cases. The Bader charges' grid wasn't tested.", "Our DFT code, a second code with its own datasets, differed on the energies between states and tops by a mean 0.02 eV (1% of their mean size) and at most 0.14 eV, in 122 cases, and in r²SCAN+rVV10 by a mean 0.02 eV (1% of their mean size) and at most 0.15 eV, in 122 cases. It didn't repeat the formation energies.", "On lattice sites, a larger slab moved those differences in rev-vdW-DF2 by a mean 0.11 eV (13% of their mean size) and at most 0.53 eV, in 18 cases, and the formation energies by a mean 0.09 eV (5% of their mean size) and at most 0.59 eV, in 20 cases.", "Between the atoms, a larger slab moved those differences in rev-vdW-DF2 by a mean 0.08 eV (4% of their mean size) and at most 0.37 eV, in 9 cases, and the formation energies by a mean 0.05 eV (4% of their mean size) and at most 0.20 eV, in 9 cases.", "With three times the starts, on the same potential, 1 of 119 states and 1 of 15 tops were new or over 0.05 eV lower."], "sites": [{"site_under_the_outermost_atoms_Å": 0.0, "the_guest_lies": "in the site", "formation_energy_eV": {"rev-vdW-DF2": -2.83, "RPBE": -2.33, "BEEF-vdW": -2.66, "r²SCAN+rVV10": -2.95, "range": "0.62 eV, 23% of their mean size", "signs": "agree"}, "energy_over_that_at_4.0_Å_eV": {"rev-vdW-DF2": -2.66, "RPBE": -2.73, "BEEF-vdW": -2.72, "r²SCAN+rVV10": -3.04, "range": "0.38 eV, 14% of their mean size", "signs": "agree"}, "in_rev-vdW-DF2": {"move_off_the_site_Å": 0.08, "height_over_the_clean_face's_outermost_atoms_Å": -0.04, "nearest_neighbours_Å": {"Mo": [2.54, 2.61, 2.61, 2.68, 2.68, 2.93, 3.02, 3.08]}, "bader_charge_e": -0.89, "largest_move_of_a_film_atom_Å": 0.13, "it_and_its_neighbours_Å": "P 0.00 0.00 -0.04; Mo -0.82 -0.49 -2.39; Mo 1.00 1.96 -1.44; Mo -2.61 -0.04 -0.04; Mo 2.68 -0.03 -0.05; Mo 0.96 -2.40 -0.77; Mo -1.72 1.92 -1.43; Mo 1.90 -0.47 -2.34; Mo -1.78 -2.42 -0.73"}}, {"site_under_the_outermost_atoms_Å": 0.7, "the_guest_lies": "in the site", "formation_energy_eV": {"rev-vdW-DF2": -1.96, "RPBE": -1.42, "BEEF-vdW": -1.77, "r²SCAN+rVV10": -1.92, "range": "0.54 eV, 31% of their mean size", "signs": "agree"}, "energy_over_that_at_4.0_Å_eV": {"rev-vdW-DF2": -1.79, "RPBE": -1.82, "BEEF-vdW": -1.83, "r²SCAN+rVV10": -2.02, "range": "0.23 eV, 12% of their mean size", "signs": "agree"}, "in_rev-vdW-DF2": {"move_off_the_site_Å": 0.15, "height_over_the_clean_face's_outermost_atoms_Å": -0.77, "nearest_neighbours_Å": {"Mo": [2.55, 2.56, 2.66, 2.66, 2.78, 2.81, 2.93, 3.1]}, "bader_charge_e": -0.86, "largest_move_of_a_film_atom_Å": 0.14, "it_and_its_neighbours_Å": "P 0.00 0.00 -0.77; Mo 1.00 -2.25 -1.44; Mo -0.78 -0.33 -3.18; Mo -0.84 2.42 -0.07; Mo -2.66 0.17 -0.78; Mo 2.78 0.14 -0.77; Mo 1.03 2.10 -2.33; Mo -1.73 -2.27 -1.42; Mo 1.94 -0.31 -3.16"}}, {"site_under_the_outermost_atoms_Å": 2.3, "the_guest_lies": "in the site", "formation_energy_eV": {"rev-vdW-DF2": -0.21, "RPBE": 0.33, "BEEF-vdW": -0.02, "r²SCAN+rVV10": 0.02, "range": "0.54 eV, 372% of their mean size", "signs": "differ"}, "energy_over_that_at_4.0_Å_eV": {"rev-vdW-DF2": -0.05, "RPBE": -0.08, "BEEF-vdW": -0.08, "r²SCAN+rVV10": -0.08, "range": "0.03 eV, of values near zero", "signs": "agree"}, "in_rev-vdW-DF2": {"move_off_the_site_Å": 0.29, "height_over_the_clean_face's_outermost_atoms_Å": -2.62, "nearest_neighbours_Å": {"Mo": [2.37, 2.49, 2.58, 2.65, 2.7, 2.81, 2.84, 2.89]}, "bader_charge_e": -0.79, "largest_move_of_a_film_atom_Å": 0.41, "it_and_its_neighbours_Å": "P 0.00 0.00 -2.62; Mo 0.69 0.36 -0.37; Mo -0.96 -0.49 -4.86; Mo 0.89 1.97 -4.03; Mo 0.88 -2.44 -3.16; Mo 2.69 -0.02 -2.36; Mo -2.79 0.00 -2.33; Mo -1.01 2.40 -1.48; Mo 1.77 -0.49 -4.85"}}, {"site_under_the_outermost_atoms_Å": 4.0, "the_guest_lies": "in the site", "formation_energy_eV": {"rev-vdW-DF2": -0.17, "RPBE": 0.4, "BEEF-vdW": 0.06, "r²SCAN+rVV10": 0.09, "range": "0.57 eV, 317% of their mean size", "signs": "differ"}, "in_rev-vdW-DF2": {"move_off_the_site_Å": 0.07, "height_over_the_clean_face's_outermost_atoms_Å": -4.08, "nearest_neighbours_Å": {"Mo": [2.65, 2.68, 2.68, 2.71, 2.71, 2.72, 2.75, 2.76, 3.11, 3.13, 3.15, 3.16, 3.21]}, "bader_charge_e": -0.86, "largest_move_of_a_film_atom_Å": 0.13, "it_and_its_neighbours_Å": "P 0.00 0.00 -4.08; Mo 0.87 1.92 -5.69; Mo 0.84 0.46 -1.58; Mo 0.87 -2.41 -4.87; Mo 2.71 -0.01 -4.02; Mo -0.92 2.39 -3.18; Mo -0.96 -0.51 -6.57; Mo -0.93 -1.95 -2.37; Mo -2.75 0.00 -4.02; Mo 1.78 -0.49 -6.58; Mo -1.87 1.92 -5.70; Mo 1.81 2.42 -3.18; Mo -1.85 -2.43 -4.87; Mo 1.81 -1.99 -2.34"}}], "run_times": ["rev-vdW-DF2 single points on a crystal at several volumes in VASP (1 atoms): 353 s on 16 vCPUs (AMD EPYC).", "RPBE single points on a crystal at several volumes in VASP (1 atoms): 25 s on 16 vCPUs (AMD EPYC).", "BEEF-vdW single points on a crystal at several volumes in VASP (1 atoms): 420 s on 16 vCPUs (AMD EPYC).", "r²SCAN+rVV10 single points on a crystal at several volumes in VASP (1 atoms): 94 s on 16 vCPUs (AMD EPYC).", "a search with the learned potential PET-MAD, 5 runs (39 atoms): 21 to 47 s each on 16 vCPUs (AMD EPYC, Intel Xeon).", "rev-vdW-DF2 relaxation of a slab in VASP, with the learned potential PET-MAD choosing the steps, 6 runs (39 atoms): 590 to 883 s each on 16 vCPUs (AMD EPYC, Intel Xeon).", "rev-vdW-DF2 single point on a slab in VASP, with Bader's charges by critic2, 5 runs (39 atoms): 456 to 538 s each on 16 vCPUs (AMD EPYC, Intel Xeon).", "RPBE, BEEF-vdW and r²SCAN+rVV10 single points on a slab in VASP, 5 runs (39 atoms): 1,637 to 3,189 s each on 16 vCPUs (AMD EPYC, Intel Xeon).", "rev-vdW-DF2 test for spin in VASP, 5 runs (39 atoms): 1,044 to 2,314 s each on 16 vCPUs (AMD EPYC, Intel Xeon).", "rev-vdW-DF2 relaxation of a molecule, and its single points in four functionals, in VASP, 2 runs (2 to 4 atoms): 132 to 197 s each on 16 vCPUs (AMD EPYC)."]}